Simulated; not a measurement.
{"formula": "CaCuAs", "space_group": "P6_3/mmc", "property": "point defect", "of": {"defect": "La on Ca's site"}, "method": {"name": "HSE06 supercell at one k-point, with the atoms held where r²SCAN left them after a search in PBEsol, and corrected for its size", "program": "VASP 6.6.1, with our DFT code for the band gap and the permittivities, and pydefect 0.10.1 for the correction"}, "notes": ["Charges from +1 to −3 were calculated, in a supercell of 48 atoms whose images lie 10.7 Å apart. There, at one mean-value k-point, away from Γ, VASP relaxed 18 defect structures with PBEsol, and then, with r²SCAN, the best at each charge that the defect held. A relaxation stops, often at its first step in the second functional, once it is predicted to gain under 4 meV more in the first or 8 meV in the second, and that gain is counted. One that runs out of steps may have up to 50 meV left. The size correction (after Kumagai and Oba) uses a static permittivity of 20 to 22 by axis.", "Only the nearest neighbours are listed, so longer bonds may be left out."], "caution": "Some of these results are doubtful; see the notes after them.", "values": {"host_band_gap_eV": 0.52}, "structure": {"cell": {"a": 4.158, "c": 7.945}, "sites": [["Ca", "2a", 0, 0, 0], ["Cu", "2c", "1/3", "2/3", 0.25], ["As", "2d", "1/3", "2/3", 0.75]], "relaxed_in": "r²SCAN", "starting_structure": "a calculated one from the Materials Project"}, "ground_state": {"method": "r²SCAN", "program": "our DFT code", "energy_above_hull_meV_per_atom": 0, "magnetic_order": "none"}, "notes_on_the_results": {"notes": ["VASP then ran HSE06 on three of the defect's structures and on the perfect cell, with the atoms held. Those are the states that were stable in r²SCAN or might become so, with any other spin that lay lowest in PBEsol but that neither of the two could hold, and the hybrid hasn't tested any other charge. The valence-band top is the perfect cell's highest level, moved by r²SCAN's step from its k-point to the true top, and the gap of 0.5 eV is HSE06's by our DFT code.", "The study in r²SCAN has these doubts. At a charge of 0 the electron settles on La, whose empty 4f levels r²SCAN puts too low, so that charge's energy and levels aren't settled. The hybrid ran only on its structures, so a level beside a charge of 0 isn't settled here either.", "A carrier is widely spread in the hybrid. In so small a cell its exchange with itself and the size correction then make its level too deep, so that isn't settled.", "As the Fermi level rises through the gap, the defect's charge seems to go from +1 to 0. (+1/0) isn't settled, and came out 0.31 eV above the valence-band top and 0.21 eV below the conduction-band bottom. No negative state was found to be stable in the gap (though the crossing (0/−2) lies only 0.08 eV inside the conduction band).", "Counting from the valence-band top, the study from r²SCAN's energies, in the same gap, has (+1/0) at 0.35 eV. Not all of that study's levels are settled.", "At a charge of +1, it has 6 As at 3.11 Å, 6 Cu at 3.13 Å and 8 Ca at 3.99 to 4.18 Å, where Ca had 6 Cu at 3.12 Å, 6 As at 3.12 Å and 8 Ca at 3.97 to 4.16 Å. At a charge of 0, with one unpaired electron and 34% of the atoms' spin on one La, it has 6 Cu at 3.11 to 3.15 Å, 6 As at 3.13 to 3.16 Å and 8 Ca at 4.01 to 4.16 Å, where Ca had 6 Cu at 3.12 Å, 6 As at 3.12 Å and 8 Ca at 3.97 to 4.16 Å.", "At a charge of 0 a carrier has a wide orbital, which in so small a cell gains up to 0.14 eV too much by exchange with itself, so it may be bound that much less.", "Where La has a partly filled d or f shell, its levels are less sure, since its structures and spins come from semilocal functionals, and a hybrid too can misplace such a shell. At a charge of −1 the extra electrons spread widely from each of the search's usual starting structures that settled in PBEsol, whose conduction band lies too low. So four distorted starting structures were relaxed again at a k-point where that band lies 0.09 eV higher. None gave a settled structure with those electrons localised in the gap. A DX centre isn't ruled out.", "The remaining notes are on the crystal's structure and ground state.", "In r²SCAN, a gap as narrow as this crystal's is often half the real one, or less."], "on_the_method": {"known_error": "Twenty donors' levels were 0.13 eV from measured ones on average, but the eight deeper than 0.1 eV were 0.3 off and the worst 1.2."}}, "run_times": {"this_property": ["Our DFT code, r²SCAN single point (6 atoms, 108 k-points): 4 s on 4 vCPUs (AMD EPYC).", "Our DFT code, HSE06 single point with band energies (6 atoms, 196 k-points, bands at 2 k-points): 40 s on 16 vCPUs (AMD EPYC).", "Our DFT code, r²SCAN single point with band energies (6 atoms, 196 k-points, bands at 4 k-points): 6 s on 4 vCPUs (AMD EPYC).", "Our DFT code, r²SCAN DFPT Γ-point phonons, permittivity and Born charges with their ground state (6 atoms, 256 k-points, further k-points of its own for the field's response): 41 s on 16 vCPUs (AMD EPYC).", "pydefect, finite-size charge corrections, 22 runs: 2 to 3 s each on 4 vCPUs, summing to 52 s.", "Its runs, timed or not, include those on the perfect crystal, and the semilocal search for the defect's structures."]}}